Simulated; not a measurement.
{"formula": "NaCa3OsO6", "space_group": "R-3c", "property": "altermagnetism and spin splitting", "method": {"name": "r²SCAN", "program": "dft", "known_error": "Its classing of a given order agreed with a second analysis for all 137 antiferromagnets in our tests, and r²SCAN overstated the largest splitting by 40% in the one metal that we set against photoemission (Yang et al., arXiv:2405.12575)."}, "notes": ["The remaining notes are on the crystal's structure and ground state.", "With spin–orbit coupling a gap in r²SCAN is usually too narrow, so it needn't be nearer the real one than the gap without.", "The magnetic orders were compared without spin–orbit coupling, which is strong on Os, and can change which is lowest.", "r²SCAN can choose the wrong magnetic order, or give one to a crystal that really has none."], "caution": "The crystal's structure or ground state is in some doubt; see the notes after the results.", "values": {"is_altermagnet": true, "largest_spin_moment_within_a_sphere_μB": 1.34, "wave_type": "g", "mean_splitting_in_the_top_1_eV_of_filled_states_eV": 0.008, "mean_splitting_in_the_bottom_1_eV_of_empty_states_eV": 0.01, "largest_splitting_in_those_filled_states_eV": 0.059, "is_clearly_below_other_sorts_of_order": true, "best_other_order_less_best_altermagnet_meV_per_magnetic_atom": 15}, "structure": {"cell": {"a": 9.254, "c": 11.157}, "sites": [["Na", "6a", 0, 0, 0.25], ["Ca", "18e", 0.3529, 0, 0.25], ["Os", "6b", 0, 0, 0], ["O", "36f", 0.0319, 0.1892, 0.3996]], "relaxed_in": "r²SCAN", "starting_structure": "a guess, made by putting other elements into another crystal's structure, and relaxing or resizing it with learned potentials"}, "ground_state": {"method": "r²SCAN", "program": "dft", "energy_above_hull_meV_per_atom": 0, "magnetic_order": "antiferromagnetic"}, "notes_on_the_results": {"notes": ["In the calculated order, spins are opposed in all of the Os–Os pairs at 5.58 Å and in all at 5.66 Å. The real crystal's pattern can be another.", "It is an altermagnet, of g-wave type. No translation or inversion takes one spin's atoms to the other's, but a twofold rotation does. So the two spins' bands are split, with a sign that changes across four surfaces through Γ. Of the orders that were searched, the best that isn't an altermagnet lies 15 meV per Os higher. That compares the best order of each sort on the structure and k-points of the search's rougher runs, and so leaves out what each gains by relaxing. An order that alternates from cell to cell is no altermagnet. For each of the 3 distinct ways to double the cell, the one that is most like this order was also run, with no atom moved from this order's own relaxed structure. The lowest of those, which alternates across the (021) planes, lies 15 meV per Os higher. The energy that is given for the best other order counts the lowest of the doubled cells too.", "The splittings leave out spin–orbit coupling, and are between each band and the same band of the other spin at its k-point. A mean splitting is over a mesh of 251 k-points that is skewed to keep off the planes where symmetry allows no splitting. The largest splitting found in the top 1 eV of the filled states is 0.059 eV, between −0.14 and −0.08 eV from the valence top, at a point near k = (0.13, 0.28, 0.4). Bands are paired in order of energy, which understates a splitting where they cross. Here k is in the reciprocal axes of the conventional cell. Spin–orbit coupling can quench or turn the moments of Os, so the real order is unsure.", "The remaining notes are on the crystal's structure and ground state.", "Without a U, the gap in r²SCAN of a compound with moments on an open d shell can be several times too narrow."]}, "run_times": {"this_property": ["r²SCAN single point with band energies (22 atoms, 128 k-points, bands at 125 k-points, spin-polarised): 50 s on 16 vCPUs (Intel Xeon).", "r²SCAN single point, 4 runs (spin-polarised): from 17 s (22 atoms, 128 k-points) to 65 s (44 atoms, 64 k-points) on 16 vCPUs (Intel Xeon), summing to 2.6 min.", "Together these used 55 vCPU-minutes."]}}